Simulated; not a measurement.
{"formula": "Ga4BiAs3", "space_group": "Amm2", "property": "Seebeck coefficient against doping and temperature", "of": {"carriers": "electrons"}, "method": {"name": "Boltzmann equation at a constant relaxation time, on r²SCAN's bands with spin–orbit coupling and without rVV10", "program": "The DFT code and BoltzTraP2 26.3.1", "known_error": "In our tests on six undoped semimetals at 300 K, it had the wrong sign in four, and missed the measured coefficients by 9 to 177 μV/K. In later tests with the DFT code on ScAs and WSi₂, whose bands overlap by over 1 eV, it had the right signs, and missed their small coefficients by up to 7 μV/K. In our tests on 18 doped crystals with gaps under 1 eV in r²SCAN, it missed 76 measured coefficients by 24 μV/K in the median, and nine in ten by under 100."}, "notes": ["BoltzTraP2 interpolated the bands from 498 k-points that symmetry leaves distinct, and misses further points near the edges by about 1 meV.", "Each mass is that of one parabolic band with as many electrons and the same conductivity or Seebeck coefficient. Those are of the electrons alone, and count the undoped crystal's own among them.", "The values without an axis are for grains of all orientations side by side.", "While one sign of carrier conducts, the coefficient depends on how the relaxation time changes with energy, and not on its length. The second set of values has scattering in proportion to the density of states, which in doped crystals missed measurements by more, nearly always falling short, and sometimes had the wrong sign. Among undoped semimetals it had the measured sign in CoSi, NbP, NbAs, TaAs and ScAs, but on r²SCAN's bands not in Fe₂VAl.", "Doping only moves the Fermi level in the static crystal's bands, which is crude at 10²¹ per cm³. Phonon drag and polarons are left out, and whether the crystal can be so doped or so heated isn't calculated."], "caution": "Some of these results are doubtful; see the notes after them.", "values": {"net_doping_per_cm3": [1e+18, 1e+19, 1e+20, 1e+21], "seebeck_coefficient_microvolt_per_K": {"300 K": [-3, -63, -66, null], "600 K": [-23, -52, -120, null], "900 K": [-48, -63, -138, null]}, "seebeck_coefficient_with_scattering_by_density_of_states_microvolt_per_K": {"300 K": [-43, -42, -35, null], "600 K": [-36, -43, -53, null], "900 K": [-40, -44, -61, null]}, "seebeck_coefficient_by_axis_microvolt_per_K": {"a": {"300 K": [9, -41, -64, null], "600 K": [17, -13, -113, null], "900 K": [3, -13, -118, null]}, "b": {"300 K": [-22, -80, -71, null], "600 K": [-78, -100, -129, null], "900 K": [-118, -128, -159, null]}, "c": {"300 K": [-10, -91, -65, null], "600 K": [-45, -75, -123, null], "900 K": [-74, -88, -146, null]}}, "conductivity_over_relaxation_time_1e18_per_ohm_m_s": {"300 K": [2.1, 2.4, 12, null], "600 K": [4.7, 4.9, 12, null], "900 K": [8.3, 8.5, 14, null]}, "conductivity_over_relaxation_time_by_axis_1e18_per_ohm_m_s": {"a": {"300 K": [3.3, 3.6, 14, null], "600 K": [6.8, 6.8, 14, null], "900 K": [12, 12, 17, null]}, "b": {"300 K": [1.5, 1.8, 9.9, null], "600 K": [3.4, 3.6, 10, null], "900 K": [5.9, 6.2, 12, null]}, "c": {"300 K": [1.5, 1.8, 11, null], "600 K": [4.1, 4.3, 12, null], "900 K": [7.3, 7.5, 13, null]}}, "undoped_seebeck_coefficient_microvolt_per_K": {"300 K": 5, "600 K": -20, "900 K": -46}, "undoped_seebeck_coefficient_with_scattering_by_density_of_states_microvolt_per_K": {"300 K": -42, "600 K": -35, "900 K": -39}, "undoped_seebeck_coefficient_by_axis_microvolt_per_K": {"a": {"300 K": 16, "600 K": 20, "900 K": 5}, "b": {"300 K": -14, "600 K": -76, "900 K": -116}, "c": {"300 K": 1, "600 K": -42, "900 K": -73}}, "undoped_conductivity_over_relaxation_time_1e18_per_ohm_m_s": {"300 K": 2.1, "600 K": 4.7, "900 K": 8.3}, "undoped_conductivity_over_relaxation_time_by_axis_1e18_per_ohm_m_s": {"a": {"300 K": 3.2, "600 K": 6.8, "900 K": 12}, "b": {"300 K": 1.5, "600 K": 3.4, "900 K": 5.9}, "c": {"300 K": 1.5, "600 K": 4.0, "900 K": 7.3}}, "undoped_carriers_of_each_sign_per_cm3": {"300 K": 7.5e+18, "600 K": 2.1e+19, "900 K": 4.2e+19}, "fermi_level_above_the_conduction_band_bottom_eV": {"300 K": [0.04, 0.06, 0.2, null], "600 K": [0.04, 0.06, 0.18, null], "900 K": [0.05, 0.06, 0.16, null]}, "conductivity_mass_in_electron_masses": {"300 K": [0.17, 0.19, 0.24, null], "600 K": [0.22, 0.22, 0.24, null], "900 K": [0.24, 0.24, 0.25, null]}, "seebeck_mass_in_electron_masses": {"300 K": [0.27, 0.29, 0.49, null], "600 K": [0.41, 0.42, 0.54, null], "900 K": [0.53, 0.53, 0.6, null]}, "highest_power_factor_over_relaxation_time_1e10_W_per_m_K2_s": {"300 K": 8.2, "600 K": 27, "900 K": 50}, "doping_at_that_power_factor_per_cm3": {"300 K": 4e+20, "600 K": 4e+20, "900 K": 4e+20}, "seebeck_coefficient_at_that_power_factor_microvolt_per_K": {"300 K": -45, "600 K": -79, "900 K": -102}, "with_a_coefficient_of_at_least_100_microvolt_per_K": {"highest_power_factor_over_relaxation_time_1e10_W_per_m_K2_s": {"600 K": 24}, "doping_at_that_power_factor_per_cm3": {"600 K": 2e+20}, "seebeck_coefficient_at_that_power_factor_microvolt_per_K": {"600 K": -100}}, "overlap_of_these_bands_eV": 0.02}, "structure": {"cell": {"a": 4.104, "b": 8.231, "c": 11.665}, "sites": [["Ga", "2a", 0, 0, 0], ["Ga", "2a", 0, 0, 0.4841], ["Ga", "4e", 0.5, 0.2371, 0.2298], ["Bi", "2b", 0.5, 0, 0.8603], ["As", "2b", 0.5, 0, 0.3599], ["As", "4d", 0, 0.2495, 0.6109]], "relaxed_in": "r²SCAN+rVV10", "starting_structure": "a calculated one from the Alexandria database"}, "ground_state": {"method": "r²SCAN+rVV10", "program": "dft", "energy_above_hull_meV_per_atom": 61, "magnetic_order": "none"}, "notes_on_the_results": {"notes": ["The undoped crystal's own electrons and holes change the coefficient by 10 μV/K or more up to 10¹⁹ per cm³ at 300 K, up to 10¹⁹ at 600 K and up to 10²⁰ at 900 K, and the second set's often at heavier doping and lower temperature too. Those values hang on the overlap, and on giving electrons and holes the same relaxation time. r²SCAN can close a real gap. HSE06 gives these bands a gap of 0.04 eV.", "The bands have an overlap of 0.02 eV, against a gap or overlap of under 0.05 eV without spin–orbit coupling. A narrow gap or an overlap can change much with the method, and these results with it.", "Within 0.3 eV of their bottom, the conduction bands have minima at a point near k = (0.04, 0, 0) (2 valleys, with one spin), at the zone-boundary point k = (0.5, 0, 1) (one valley, 0.08 eV higher) and at a point near k = (0.05, 0, 0) (2 valleys, with one spin, 0.10 eV higher). Here k is in the reciprocal axes of the conventional cell. Valleys with a barrier of under 15 meV between them count as one. Where the coupling parts the spins, a valley that is named for a point may lie beside it.", "If the real crystal has a gap, even HSE06 may leave it too narrow or closed, since the structure was relaxed without one, which can move the bonds that set it.", "The undoped values hang on the overlap, and the coefficient above all on the assumption that electrons and holes have the same relaxation time. At 300 K the two sets disagree even in its sign, so the bands alone don't settle it.", "A null Seebeck coefficient at one doping is where the Fermi level would lie over 0.5 eV beyond the overlap, which wasn't calculated.", "The highest power factor is sought among the dopings of 10¹⁷ to 10²¹ per cm³ that give the coefficient the carriers' own sign, and leave the Fermi level within 0.5 eV of the overlap. At 300 and 600 K its coefficient is under 100 μV/K in size, so the carriers' own conduction of heat would leave a poor thermoelectric.", "The remaining notes are on the crystal's structure and ground state.", "The ground state's bands, in r²SCAN+rVV10, touch or overlap only slightly, and that functional can close a real gap."]}, "run_times": {"this_property": ["r²SCAN single point, 3 runs (8 atoms): from 9 s (54 k-points) to 24 s (432 k-points) on 4 vCPUs (AMD EPYC), summing to 52 s.", "r²SCAN single point with band energies, 2 runs (8 atoms, 240 k-points): 22 s (bands at 185 k-points) and 25 s (bands at 609 k-points) on 16 vCPUs (AMD EPYC).", "r²SCAN single point with band energies, 3 runs (8 atoms, 240 k-points): from 23 s (bands at 22 k-points) to 24 s (bands at 16 k-points) on 4 vCPUs (AMD EPYC), summing to 70 s.", "r²SCAN+SOC single point with band energies, 4 runs (8 atoms, 250 k-points): from 42 s (bands at 48 k-points) to 82 s (bands at 186 k-points) on 16 vCPUs (AMD EPYC), summing to 4.0 min.", "BoltzTraP2, band interpolation and Boltzmann transport (8 atoms, 18 bands, 498 irreducible k-points): 25 s on 4 vCPUs (AMD EPYC).", "BoltzTraP2, band interpolation and search for valleys (8 atoms, 18 bands, 498 irreducible k-points): 18 s on 4 vCPUs (AMD EPYC).", "Together these used 88 vCPU-minutes."]}}